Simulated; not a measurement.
{"formula": "SrV(PO4)2", "space_group": "C2/m", "property": "phonon spectrum", "method": {"name": "harmonic phonons by finite displacements in r²SCAN+U", "program": "Our DFT code for the forces and phonopy 4.13 for the interpolation, with our own scripts for the force constants and sums", "known_error": "In our tests of r²SCAN, 11 of 136 crystals with a measured structure had an imaginary mode, and in 7 crystals whose lowest mode was at 20i to 73i cm⁻¹, VASP's lay within 9 cm⁻¹ of it."}, "notes": ["The force constants are from frozen waves at 8 distinct wavevectors, on a superlattice that is at least 9 Å across.", "Its magnetic state has less symmetry than its space group, as has any distortion that comes with it, which can split modes, and where it makes two kinds of one named point, the softer is listed.", "The LO–TO splitting is from Born charges and ε∞ found by perturbation theory in our DFT code with PBEsol+U, on the crystal as relaxed in PBEsol+U, with a U of 2.4 eV on V, so the longitudinal modes and the highest frequency are less sure than the rest.", "The zone's boundary is listed only where a wave doubles the cell.", "The dispersion's lines are in the reciprocal axes of the conventional cell, and run from Γ up to the wave that doubles the primitive cell. A point with * is interpolated, which is least sure for the lowest branches, and can make a real mode imaginary. At ζ = 0 the longitudinal modes have their shift for that direction. On a superlattice under 10 Å across, a low mode with * can be off by half or more, as one was in our test of HfVGe. The moments make some equivalent directions unlike. Each line is only one of those, and its indices don't say which.", "A negative frequency is an imaginary one.", "Wavevectors q are in the reciprocal axes of the conventional cell.", "The remaining notes are on the crystal's structure and ground state.", "r²SCAN+U can choose the wrong magnetic order, or give one to a crystal that really has none.", "A U can give moments to a compound with one d electron that really has none, as it does the metal SrVO₃, and VO₂, whose ions really pair."], "caution": "Some of these results are doubtful; see the notes after them.", "values": {"has_imaginary_modes": true, "most_imaginary_frequency_cm-1": -55, "most_imaginary_at": "q = (1, 0, 1/2)", "highest_frequency_cm-1": 1187, "optical_frequencies_at_gamma_cm-1": [42, 98, 121, 151, 159, 163, 205, 221, 231, 259, 270, 303, 315, 371, 403, 431, 433, 470, 481, 509, 518, 565, 584, 651, 666, 915, 919, 966, 986, 1000, 1027, 1109, 1184], "frequencies_at_zone_boundary_cm-1": {"q = (1, 0, 1/2)": [-55, 105, 111, 126, 147, 151, 152, 152, 193, 217, 245, 261, 268, 284, 300, 304, 315, 366, 397, 424, 488, 497, 527, 547, 562, 590, 637, 710, 917, 970, 993, 998, 1009, 1107, 1121, 1158], "q = (0, 0, 1/2)": [-45, 66, 79, 80, 108, 114, 130, 157, 194, 200, 220, 228, 253, 277, 309, 316, 365, 406, 431, 435, 469, 506, 516, 530, 565, 584, 649, 684, 914, 929, 966, 986, 1015, 1027, 1184, 1185], "q = (1/2, 1/2, 0)": [10, 74, 92, 127, 134, 146, 171, 180, 223, 244, 259, 263, 277, 282, 291, 299, 323, 378, 395, 433, 475, 479, 499, 551, 579, 600, 639, 681, 908, 935, 992, 998, 1006, 1130, 1132, 1155], "q = (1, 0, 0)": [33, 66, 104, 124, 129, 145, 160, 184, 198, 200, 243, 263, 267, 284, 302, 305, 319, 358, 418, 425, 479, 488, 522, 547, 558, 593, 652, 705, 912, 970, 994, 1000, 1009, 1107, 1143, 1143], "q = (1/2, 1/2, 1/2)": [70, 74, 88, 121, 134, 151, 179, 186, 211, 229, 259, 267, 276, 279, 291, 298, 323, 378, 399, 431, 471, 480, 499, 547, 569, 607, 646, 679, 907, 934, 993, 1000, 1004, 1118, 1136, 1155]}, "dispersion_cm-1": {"(ζ, 0, 0)": {"ζ = 0": [0, 0, 0, 42, 103, 121, 151, 159, 163, 205, 222, 231, 259, 270, 315, 371, 380, 418, 431, 433, 470, 497, 518, 549, 565, 584, 651, 670, 915, 966, 986, 999, 1027, 1075, 1135, 1184], "ζ = 1/2*": [37, 66, 89, 91, 112, 114, 157, 166, 176, 209, 225, 240, 264, 268, 314, 330, 370, 382, 425, 428, 480, 486, 520, 542, 548, 600, 654, 698, 909, 972, 987, 1003, 1014, 1095, 1137, 1168], "ζ = 1": [33, 66, 104, 124, 129, 145, 160, 184, 198, 200, 243, 263, 267, 284, 302, 305, 319, 358, 418, 425, 479, 488, 522, 547, 558, 593, 652, 705, 912, 970, 994, 1000, 1009, 1107, 1143, 1143]}, "(0, ζ, 0)": {"ζ = 0": [0, 0, 0, 76, 98, 121, 152, 159, 163, 205, 221, 231, 264, 270, 303, 371, 401, 403, 431, 470, 473, 481, 509, 518, 565, 585, 651, 666, 915, 919, 986, 1000, 1027, 1109, 1120, 1184], "ζ = 1/2*": [8, 74, 109, 131, 142, 155, 188, 199, 207, 222, 253, 271, 271, 284, 292, 294, 351, 379, 402, 424, 456, 478, 496, 545, 582, 596, 651, 673, 911, 928, 998, 999, 1015, 1121, 1129, 1152], "ζ = 2/3*": [-35, 62, 117, 131, 150, 165, 194, 197, 217, 227, 239, 242, 264, 283, 301, 302, 338, 366, 405, 434, 447, 484, 506, 536, 591, 592, 652, 686, 908, 946, 994, 1005, 1010, 1131, 1131, 1134], "ζ = 1": [33, 66, 104, 124, 129, 145, 160, 184, 198, 200, 243, 263, 267, 284, 302, 305, 319, 358, 418, 425, 479, 488, 522, 547, 558, 593, 652, 705, 912, 970, 994, 1000, 1009, 1107, 1143, 1143]}, "(0, 0, ζ)": {"ζ = 0": [0, 0, 0, 42, 98, 121, 151, 159, 196, 205, 231, 232, 259, 270, 304, 315, 371, 404, 431, 433, 470, 506, 518, 526, 565, 584, 651, 681, 915, 928, 966, 986, 1014, 1027, 1179, 1184], "ζ = 1/4*": [-22, 39, 51, 65, 93, 123, 151, 152, 198, 200, 224, 232, 255, 275, 306, 315, 368, 405, 431, 434, 469, 506, 517, 528, 565, 584, 650, 683, 915, 928, 966, 986, 1014, 1027, 1181, 1185], "ζ = 1/2": [-45, 66, 79, 80, 108, 114, 130, 157, 194, 200, 220, 228, 253, 277, 309, 316, 365, 406, 431, 435, 469, 506, 516, 530, 565, 584, 649, 684, 914, 929, 966, 986, 1015, 1027, 1184, 1185]}}, "density_of_states": {"bin_width_cm-1": 100, "percent_of_modes": [7, 16, 17, 10, 11, 10, 6, 0, 0, 9, 6, 7], "percent_imaginary": 0.5}, "mean_frequency_cm-1": null, "zero_point_energy_meV_per_atom": null, "vibrational_entropy_J_per_K_mol_atoms": null, "isochoric_heat_capacity_J_per_K_mol_atoms": null}, "structure": {"cell": {"a": 7.96, "b": 5.2, "c": 7.368, "beta": 94.61}, "sites": [["Sr", "2a", 0, 0, 0], ["V", "2c", 0, 0, 0.5], ["P", "4i", 0.3688, 0, 0.7158], ["O", "4i", 0.2277, 0, 0.5579], ["O", "4i", 0.3055, 0, 0.903], ["O", "8j", 0.0242, 0.2558, 0.3071]], "relaxed_in": "r²SCAN+U (U = 1 eV on V)", "starting_structure": "a calculated one from the Open Quantum Materials Database"}, "ground_state": {"method": "r²SCAN+U", "program": "our DFT code", "energy_above_hull_meV_per_atom": 0, "magnetic_order": "antiferromagnetic"}, "notes_on_the_results": {"notes": ["There are imaginary modes at 2 of the 8 wavevectors that were calculated. The lowest calculated mode is 55i cm⁻¹ at q = (1, 0, 1/2). It has 64% of its kinetic energy on Sr and 35% on O, and moves the atoms mostly along b. Sr moves furthest. So the crystal would distort at 0 K, unless zero-point motion prevents it. Heat can make such a structure stable, which harmonic phonons can't show.", "The optical frequencies at Γ are without the shift of the longitudinal modes, which takes none above the highest.", "The sums over the modes don't count as values, since they need every mode to be real. With every imaginary mode, which is 0.5% of all, taken as a real one of the same size, the sums over the zone give a mean frequency of 481 cm⁻¹, a zero-point energy of 89.5 meV per atom, and at 298 K an entropy of 17.3 and a heat capacity of 16.4 J/(K·mol of atoms). The lowest gap in the spectrum runs from 610 to 637 cm⁻¹.", "The forces are those of its calculated antiferromagnetic order at 0 K."]}, "run_times": {"this_property": ["Our DFT code, r²SCAN+U single point, 178 runs (spin-polarised): from 19 s (24 atoms, 96 k-points) to 69 s (48 atoms, 48 k-points) on 16 vCPUs (AMD EPYC), summing to 2.2 h.", "Our DFT code, PBEsol+U single point, 3 runs (24 atoms, spin-polarised): from 9 s (45 k-points) to 23 s (160 k-points) on 16 vCPUs (AMD EPYC), summing to 43 s.", "Our DFT code, PBEsol+U single point, 2 runs (24 atoms, 24 k-points, spin-polarised, light settings): 11 s each on 4 vCPUs (AMD EPYC).", "Our DFT code, PBEsol+U search for the lowest filling of the orbitals, 2 runs (24 atoms, 12 k-points, spin-polarised, light settings): 7 to 49 s each on 4 vCPUs (AMD EPYC).", "Our DFT code, PBEsol+U relaxation (24 atoms, 45 k-points, spin-polarised, 7 steps): 21 s on 16 vCPUs (AMD EPYC).", "Our DFT code, PBEsol+U single point with band energies, 3 runs (24 atoms, 160 k-points, spin-polarised): from 24 s (bands at 15 k-points) to 44 s (bands at 147 k-points) on 16 vCPUs (AMD EPYC), summing to 1.7 min.", "Our DFT code, PBEsol+U DFPT permittivity and Born charges with their ground state (24 atoms, 54 k-points, further k-points of its own for the field's response, spin-polarised): 79 s on 16 vCPUs (AMD EPYC).", "phonopy, phonon spectrum and thermal properties from given force constants (12 atoms): 5 s on 4 vCPUs (AMD EPYC).", "phonopy, phonon density of states from given force constants (12 atoms): 3 s on 4 vCPUs (AMD EPYC).", "phonopy, phonon dispersion from given force constants (12 atoms): 1 s on 4 vCPUs (AMD EPYC).", "Together these used 36 vCPU-hours."]}}